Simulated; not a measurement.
{"formula": "RbTlAu2Se2", "space_group": "Amm2", "property": "electric field gradients and quadrupole couplings", "method": {"name": "r²SCAN+rVV10", "program": "dft", "known_error": "These runs use's own PAW data, which differ from the ground state's."}, "notes": ["The gradients are for atoms at rest. Vzz is the tensor's principal value of largest size. A coupling is the size of eQVzz/h, for the isotope's tabulated quadrupole moment Q (Stone, IAEA, INDC(NDS)-0833, 2021). A site's number counts its element's sites in the structure's order.", "Spin–orbit coupling is left out, which can move the gradients at and beside Tl and Au. In our tests it moved some heavy elements' by next to nothing, and Bi's in Bi₂Se₃ by over half.", "We haven't compared a gradient at Tl with measurement, so the known error doesn't cover it.", "The remaining notes are on the crystal's structure and ground state.", "The gap in r²SCAN+rVV10 is typically 20 to 30% too narrow, by our tests.", "With spin–orbit coupling a gap in r²SCAN+rVV10 is usually too narrow, so it needn't be nearer the real one than the gap without."], "structure": {"cell": {"a": 6.565, "b": 6.586, "c": 8.248}, "sites": [["Rb", "2a", 0, 0, 0], ["Tl", "2b", 0.5, 0, 0.293], ["Au", "4c", 0.2552, 0, 0.6193], ["Se", "2a", 0, 0, 0.4049], ["Se", "2b", 0.5, 0, 0.8423]], "relaxed_in": "r²SCAN+rVV10", "starting_structure": "a calculated one from the Open Quantum Materials Database"}, "values": {"sites": {"Rb": {"Vzz_1e21_V_per_m2": -4.66, "asymmetry": 0.72, "isotope": "87Rb", "quadrupole_coupling_size_MHz": 15.1, "highest_NQR_line_MHz": 8.15}, "Tl": {"Vzz_1e21_V_per_m2": 11.1, "asymmetry": 0.69}, "Au": {"Vzz_1e21_V_per_m2": -47.3, "asymmetry": 0.13, "Vzz_axis": "towards a neighbouring Se", "isotope": "197Au", "quadrupole_coupling_size_MHz": 626, "highest_NQR_line_MHz": 314}, "Se1": {"Vzz_1e21_V_per_m2": -30.3, "asymmetry": 0.31}, "Se2": {"Vzz_1e21_V_per_m2": -21.9, "asymmetry": 0.26}}}, "ground_state": {"method": "r²SCAN+rVV10", "program": "dft", "energy_above_hull_meV_per_atom": 22, "magnetic_order": "none"}, "notes_on_the_results": {"notes": ["Among the atoms of Au, Vzz lies along 2 different directions.", "By Löwdin's projections in the DFT code, Au's d orbitals hold 9.70 electrons, and dxy + dx²−y² − (dxz + dyz)/2 − dz² is +0.21, with z along the axis of Vzz. These counts move charge from anions to cations, so they compare only between sites with like neighbours, and to about 0.03 electron. A positive imbalance makes Vzz more positive, but uneven p orbitals, which aren't counted, often outweigh it.", "The gradient at Au is less sure than the known error says. Those of linear gold(I) were 11 to 38% too small, and those of square-planar gold(III) up to 1.9 mm/s off, most of all where the measured one is near zero."]}, "run_times": {"this_property": ["r²SCAN+rVV10 single point with electric field gradients (6 atoms, 192 k-points): 33 s on 4 vCPUs (Intel Xeon).", "r²SCAN+rVV10 single point (6 atoms, 192 k-points): 30 s on 4 vCPUs (Intel Xeon).", "Together these used 4.2 vCPU-minutes."]}}